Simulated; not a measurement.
{"formula": "Sr3Ir4Zn4", "space_group": "I-43m", "property": "orbital make-up of the electronic states", "method": {"name": "r²SCAN, with Löwdin's projections of the states", "program": "our DFT code", "known_error": "In our tests on 61 crystals, our DFT code and VASP agreed within 0.05 eV on a centre and 1 point on a share nine times in ten, but another choice of orbitals often changes a share by 10 to 60% of itself, and typically moves a centre by 0.1 eV, or by 0.3 for an early metal's d and 0.7 for a metal's p."}, "notes": ["Our DFT code projects the states on free atoms' orbitals, made orthogonal by Löwdin's method, and our own script averages over energy, so counts and shares are approximate.", "A shell's centre is the mean energy of the middle 80% of its filled states, over all its element's atoms, and its marks are the means around their 10% and 90% points. Its count includes its share of the bonds, so a formally empty shell has one too.", "In our tests against measurement (in arXiv:1505.05245 and arXiv:2007.11150), r²SCAN put the d states of Zn and Cd 1.6 to 3.2 eV too high.", "Energies are from the Fermi level, and states are counted down to −12 eV, or −17 for Zn 3d. A shell may have gaps between its marks, so its centre is a mean and needn't be a level. Weight in a distant band can pull a mark far out, and the centre too.", "Densities of states are of both spins, and are converged to about 5%, except beside narrow peaks and in dips. Those at the Fermi level are averaged over about 0.1 eV, so beside a steep edge they take in its tail.", "The rest of the states lies in shells that aren't named, such as most elements' outer s, or in no orbital, as between the atoms. Most metals' empty p shells aren't projected on, so their neighbours' counts and shares take in part of that weight.", "The empty d shell of Sr is projected on for the shares, and not for the counts.", "The d shell of Sr is wide enough to take in part of the neighbours' states, so its weight at the Fermi level can be too high.", "These states are calculated without spin–orbit coupling, which would split Ir 5d."], "structure": {"cell": {"a": 7.763}, "sites": [["Sr", "6b", 0, 0.5, 0.5], ["Ir", "8c", 0.1212, 0.1212, 0.1212], ["Zn", "8c", 0.3034, 0.3034, 0.3034]], "relaxed_in": "r²SCAN", "starting_structure": "a calculated one from the Alexandria database"}, "values": {"filled_shells": {"Ir 5d": {"electrons_per_atom": 8.5, "centre_eV": -2.29, "lower_mark_eV": -5.0, "upper_mark_eV": -0.7}, "Zn 3d": {"electrons_per_atom": 10.0, "centre_eV": -6.96, "lower_mark_eV": -7.2, "upper_mark_eV": -6.6}}, "states_at_the_fermi_level_per_eV_per_atom": 0.071, "mean_states_per_eV_per_atom_in_ranges_from_the_fermi_level": {"−1.5 to 0 eV": 1.0, "−0.3 to 0 eV": 0.13, "0 to 0.3 eV": 0.11, "0 to 1.5 eV": 0.43}, "shares_at_the_fermi_level_percent": {"Ir 5d": 67, "Sr 4d": 17, "Zn 3d": 1, "the rest": 15}, "states_at_the_fermi_level_per_eV_per_atom_of_its_element": {"Sr 4d": 0.043, "Ir 5d": 0.13, "Zn 3d": 0.003}}, "ground_state": {"method": "r²SCAN", "program": "our DFT code", "energy_above_hull_meV_per_atom": 3, "magnetic_order": "none"}, "notes_on_the_results": {"notes": ["Within 1.5 eV of the Fermi level the density of states, per eV and atom and averaged over about 0.1 eV, is highest (1.87) at −1.10 eV. It stays above half of that from −1.73 to −0.98 eV, which reaches beyond those 1.5 eV. Within 1.5 eV of the Fermi level it is lowest (0.069) at −0.05 eV."]}, "run_times": {"this_property": ["Our DFT code, r²SCAN single point with density of states, 2 runs (11 atoms, 7×7×7 k-mesh, 12×12×12 k-mesh for the density of states): 14 to 23 s each on 16 vCPUs (AMD EPYC).", "Of these, the runs added for the analysis of the shells (methods run: r²SCAN) used 6.1 vCPU-minutes.", "Of these, the runs added for the analysis of the Fermi level (methods run: r²SCAN) used 3.7 vCPU-minutes.", "A calculation may also rest on runs that weren't added for it."]}}